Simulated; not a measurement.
{"formula": "C4H7CuNO5", "space_group": "P2_1/c", "property": "relaxed structure and formation energy", "method": {"name": "r²SCAN+rVV10", "program": "dft", "known_error": "On molecular and organic crystals with hydrogen in our tests, none with a Hubbard U, it put 14 formation energies 0.1 eV per atom below their measured enthalpies, and made volumes 5% too small, on average. Its competing phases and elements may have used any of our builds. Put on one zero, their energies agreed within 0.13 meV per atom in nine of ten, but about one magnetic run in fifty ended in another state."}, "notes": ["The hull is built from a list of measured and predicted phases of these elements, in the same method. Most of those were relaxed by a learned potential and then loosely by DFT, which in a few left the potential's cell as it was.", "In our tests the cohesive energies of 22 transition metals missed by 0.4 eV per atom on average, and a compound carries its elements' errors in proportion.", "The formation energy leaves out zero-point energy, which matters with so much hydrogen, and in our tests those of compounds rich in N–H bonds lay 0.06 to 0.19 eV per atom below their measured enthalpies.", "An organic compound can lie far above the hull and still keep, since its bonds change only over high barriers.", "The groups are judged by their atoms' distances, and leave out bonds to metals.", "A label such as H1 counts that element's sites, in the structure's order.", "The formation energy is relative to N₂ molecules, H₂ molecules, fcc Cu, graphite and O₂ molecules.", "Our list of phases has no other structure of this formula, so none was compared.", "r²SCAN binds monovalent Cu in oxides too weakly against divalent Cu and the metal, by about 0.1 eV for each Cu atom in our test against measurement. So it makes Cu₂O unstable against CuO and Cu, though the real one is stable.", "Without a U, the gap in r²SCAN+rVV10 of a compound with moments on an open d shell can be several times too narrow.", "r²SCAN+rVV10 can choose the wrong magnetic order, or give one to a crystal that really has none."], "caution": "Some of these results are doubtful; see the notes after them.", "values": {"formation_energy_eV_per_atom": -0.685, "energy_above_hull_meV_per_atom": 144, "cohesive_energy_eV_per_atom": 4.59, "band_gap_eV": 1.66, "gap_is_direct": false, "least_direct_gap_eV": 1.68, "density_g_per_cm3": 2.18, "volume_Å3_per_atom": 9.0, "magnetic_order": "ferromagnetic", "kind_of_order_is_decided_in_this_method": false, "net_moment_μB_per_formula_unit": 1.0, "covalent_groups_of_non_metals_per_formula_unit": {"C4H5NO4": 1, "H2O": 1}, "dimensions_of_bonding": 1, "is_polar": false, "nearest_neighbours_Å": {"H–O": 0.98, "N–H": 1.02, "H–C": 1.09, "C–O": 1.24, "Cu–O": 1.94}, "neighbours": {"N": "1 H at 1.02 Å, 2 C at 1.47 Å (C–N–C 112°) and 1 Cu at 2.01 Å", "H1, H3, H4 and H5": "1 C at 1.09 to 1.10 Å", "H2": "1 N at 1.02 Å, facing 1 O at 2.06 Å (N–H···O 144°)", "H6": "1 O at 0.98 Å, facing 1 O at 1.77 Å (O–H···O 162°)", "H7": "1 O at 1.00 Å, facing 1 O at 1.62 Å (O–H···O 172°)", "Cu": "4 O (3 at 1.94 to 1.98 and 1 at 2.26 Å) and 1 N at 2.01 Å", "C1 and C4": "2 O at 1.24 to 1.28 Å (122 to 125° apart) and 1 C at 1.51 to 1.52 Å", "C2 and C3": "2 H at 1.09 to 1.10 Å (107 to 108° apart), 1 N at 1.47 Å and 1 C at 1.51 to 1.52 Å (N–C–C 110 to 112°)", "O1": "1 C at 1.24 Å", "O2 and O3": "1 C at 1.27 to 1.28 Å and 1 Cu at 1.94 to 1.96 Å (C–O–Cu 115 to 119°)", "O4": "2 H at 0.98 and 1.00 Å (107° apart) and 1 Cu at 1.98 Å", "O5": "1 C at 1.24 Å and 1 Cu at 2.26 Å (C–O–Cu 110°)"}, "lowest_mixture_of_other_formulas": [{"formula": "NH4HCO3", "space_group": "Pccn", "share_of_atoms": 0.556, "formation_energy_eV_per_atom": -0.965, "structure_is_from": "the Materials Project"}, {"formula": "H2O", "space_group": "R-3", "share_of_atoms": 0.167, "formation_energy_eV_per_atom": -1.067, "structure_is_from": "the Materials Project"}, {"formula": "C", "share_of_atoms": 0.139}, {"formula": "CO2", "space_group": "Pa-3", "share_of_atoms": 0.083, "formation_energy_eV_per_atom": -1.384, "structure_is_from": "the Materials Project"}, {"formula": "Cu", "share_of_atoms": 0.056}], "energy_above_that_mixture_meV_per_atom": 144}, "measured": ["The calculation began from the structure of COD 2232202 (Zhong et al., Acta Crystallographica E, 2011, doi:10.1107/S1600536811041286).", "Measured: volume 9.64 Å³/atom (223 K, diffraction)."], "structure": {"cell": {"a": 5.664, "b": 9.86, "c": 11.758, "beta": 99.49}, "sites": [["N", "4e", 0.0455, 0.1514, 0.2478], ["H", "4e", 0.0134, 0.5111, 0.3882], ["H", "4e", -0.0671, 0.2095, 0.287], ["H", "4e", -0.0266, 0.5441, 0.8086], ["H", "4e", 0.267, 0.6078, 0.3745], ["H", "4e", 0.1465, 0.0624, 0.4106], ["H", "4e", 0.3498, 0.2342, 0.9533], ["H", "4e", 0.4047, 0.6864, 0.5826], ["Cu", "4e", 0.3384, 0.2399, 0.7303], ["C", "4e", -0.0008, 0.2039, 0.0402], ["C", "4e", 0.0735, 0.6129, 0.3688], ["C", "4e", 0.116, 0.0317, 0.3199], ["C", "4e", 0.3486, 0.5272, 0.7919], ["O", "4e", 0.1167, 0.7036, 0.5593], ["O", "4e", 0.1926, 0.2276, 0.5678], ["O", "4e", 0.374, 0.6548, 0.806], ["O", "4e", 0.4183, 0.1851, 0.894], ["O", "4e", 0.4973, 0.0504, 0.2594]], "relaxed_in": "r²SCAN+rVV10", "before_relaxation": {"source": "a measured one from the Crystallography Open Database", "space_group": "P2_1/c", "cell": {"a": 6.563, "b": 9.87, "c": 10.876, "beta": 99.8}, "sites": [["N", "4e", 0.1164, 0.1503, 0.2986], ["H", "4e", 0.0361, 0.5233, 0.3326], ["H", "4e", 0.046, 0.197, 0.344], ["H", "4e", 0.1011, 0.544, 0.8571], ["H", "4e", 0.1718, 0.6489, 0.3051], ["H", "4e", 0.2568, 0.0463, 0.4505], ["H", "4e", 0.397, 0.212, 0.978], ["H", "4e", 0.3978, 0.684, 0.555], ["Cu", "4e", 0.3503, 0.2353, 0.7525], ["C", "4e", 0.0202, 0.1931, 0.0707], ["C", "4e", 0.0331, 0.6212, 0.3172], ["C", "4e", 0.2073, 0.0265, 0.3622], ["C", "4e", 0.3864, 0.5246, 0.8023], ["O", "4e", 0.0899, 0.6772, 0.5326], ["O", "4e", 0.1802, 0.2321, 0.5873], ["O", "4e", 0.4274, 0.6497, 0.8186], ["O", "4e", 0.4679, 0.1781, 0.9246], ["O", "4e", 0.4803, 0.0554, 0.2449]]}}, "notes_on_the_results": {"notes": ["DFT reaches this structure both by itself and after a learned potential has taken the relaxation's first steps. No distortion of lower symmetry was looked for, except any that an order of spins or orbitals brings, so the crystal may be unstable against one.", "Another state ties with parallel spins, which are shown by convention.", "The lowest orders that were compared lie within 1 meV per magnetic atom of each other, so in this method the crystal would order only below about 10 K, if at all, unless other pairs of spins couple more strongly.", "The crystal's relaxation moved far from the starting structure.", "Its volume ends 7% smaller and its cell's a ends 14% shorter than in the measured structure from which it began. The calculation leaves out thermal and zero-point expansion.", "The strongest bonds, judged by their lengths, form chains, and the shortest contact between those is H–O at 1.62 Å. Between atoms other than H it is O–O at 2.61 Å.", "The magnetic order is undecided, since the lowest states are too close to rank with confidence.", "The gap depends on the order: in r²SCAN+rVV10 and on the same k-points, another state, with opposed spins and no net moment, has a gap that is 0.15 eV wider.", "The band gap is indirect, from the zone-boundary point k = (0.5, 0, 0) to Γ. Both edges of the gap belong to the minority spin. The least direct gap within one spin lies at Γ. Here k is in the reciprocal axes of the conventional cell."]}, "run_times": {"relaxation_and_ground_state": ["The learned potential PET-MAD, first guess at the structure, which DFT may not use (72 atoms): 60 s on 4 vCPUs (AMD EPYC).", "r²SCAN+rVV10 single point, 31 runs: from 10 s (72 atoms, 16 k-points, light settings) to 47 s (144 atoms, 24 k-points, spin-polarised, light settings) on 16 vCPUs (AMD EPYC), summing to 13 min.", "r²SCAN+rVV10 relaxation, 7 runs (spin-polarised): from 19 s (72 atoms, 12 k-points, 2 steps) to 2.2 min (144 atoms, 8 k-points, 19 steps) on 16 vCPUs (AMD EPYC), summing to 7.8 min.", "r²SCAN+rVV10 single point with band energies, 2 runs (72 atoms, 72 k-points, spin-polarised): 88 s (bands at 43 k-points) and 1.9 min (bands at 70 k-points) on 16 vCPUs (AMD EPYC).", "Together these used 6.4 vCPU-hours."]}}